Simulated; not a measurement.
{"title": "Diffusion of Nb through RuTi, by Ti vacancies", "series": ["Guests in RuTi, on the Ti site", "Nb in intermetallic compounds, on a host atom's site"], "method": "Plane-wave PAW DFT in our DFT code, in a neutral periodic cell of the ideal crystal, of fixed size, at 0 K, with no zero-point energy or spin–orbit coupling. The learned potential PET-OMat-S 1.0 proposed starting structures, and gives none of the values. r²SCAN relaxed them with quicker settings: a 2×2×2 k-mesh, a smearing of 0.2 eV, coarser grids, larger cores for a host's late metals, and plane waves that fade out around 390 eV. r²SCAN's energies are single points at those structures, on a 5×5×5 mesh (interpolated from a coarser one) with that cutoff at 450 eV and a search for lower electronic and magnetic states, and are extrapolated from a smearing of 0.1 eV to none. PBEsol, RPBE and optB86b-vdW gave single points on the coarse mesh, with spin only where r²SCAN has moments and with those structures stretched to each one's own lattice, and take r²SCAN's correction for the mesh.", "search": "The potential found 13 forms and tried 58 paths between them. r²SCAN then made 19 relaxations, screened the saddles that could matter by single points, and made 6 climbing-image elastic bands, from bent starts. No saddle's vibrations were calculated. The search allows one vacancy, within 5.6 Å of the guest, and at most one host atom on a wrong site, so it leaves out clusters of vacancies. This is diffusion through the perfect lattice, while in a real film grain boundaries are often much faster.", "definitions": "The migration barrier is the highest saddle of the lowest path found on which the guest can travel without end, over the defect's lowest form. The pair has to travel as a whole, so the vacancy must also get round the guest, or leave it and come back. A binding energy is positive where the two attract. The activation energies are the highest saddle over the lone guest on its site, with and without the cost of making the vacancy, and hold at low temperature while few guests are paired. But where a vacancy costs less than the binding energy, most guests on these sites are paired in equilibrium, so the one with equilibrium vacancies counts from the pair, and equals the migration barrier. Clusters aren't allowed for. A guest that prefers another sort of site has to pay that difference too. A removed host atom goes to a reservoir at either of two limits. Each is where the host meets that pure element (hexagonal close-packed Ru; hexagonal close-packed Ti) or, if that comes first, where the other element's vacancies cost nothing. Each method has its own limits, which are named as in r²SCAN. These are outer bounds, which ignore antisites, the host's other compounds and any that the guest would form. A relaxation volume is by how much the defect would swell a free crystal, and directions are on the conventional cell's three axes.", "known_errors": "Against measurements, the main method's activation energies with equilibrium vacancies, taken at a pure element's chemical potential or midway between the two and not at these records' narrower limits, were 51% off on average (2.25 eV, and at worst 101% too high, for Mo in MoSi₂) for 10 cases in TiC, ZrC, NbC, NiAl, MoSi₂, TiSi₂, CoSi₂ and TiN, and 9 were too high. That misses our mark for the values. The other functionals erred alike. The cell's size and the search's limits explain a part. The rest, which wasn't tested, is probably that real samples are off stoichiometry, and diffuse by clusters of defects or along boundaries. So diffusion in a real film may be many decades faster. The barrier wasn't checked apart from the other terms. In tests, a final mesh 1.6 times as dense moved 9 barriers by 0.01 eV on average (0.4% of their size, and 0.03 eV at most), and 21 vacancies' formation energies by 0.03 eV on average (1.4% of their size, and 0.13 eV at most). Cells of twice the size moved 14 barriers by 0.09 eV on average (3.0% of their size, and 0.39 eV at most), and 12 vacancies' formation energies by 0.07 eV on average (2.3% of their size, and 0.29 eV at most). VASP in our DFT code's place moved 7 barriers by 0.01 eV on average (0.3% of their size, and 0.02 eV at most), and 4 vacancies' formation energies by 0.01 eV on average (0.3% of their size, and 0.02 eV at most). The search can miss a lower path or form. Of 53 routes that a test searched again, twice as hard and with other potentials, 4 ended with a saddle or a resting form over 0.1 eV lower, and 2 with one that much higher, by up to 23% of the barrier. Binding energies are less sure in proportion. The denser mesh moved 7 of them by 0.03 eV on average (9% of their size, and 0.06 eV at most), and the larger cells moved 10 by 0.04 eV (10%, and 0.14 eV at most).", "host": {"name": "RuTi", "structure": "CsCl type", "space_group": "Pm-3m (221)", "r²SCAN lattice constants, Å": [3.066, 3.066, 3.066], "r²SCAN bulk modulus, GPa": 229, "supercell": "108 sites, at least 13.01 Å from their images", "formation energy, eV per atom": {"r²SCAN": -0.85, "PBEsol": -0.75, "RPBE": -0.74, "optB86b-vdW": -0.76}, "r²SCAN mean Bader charges, e": {"Ru": -1.45, "Ti": 1.45}, "r²SCAN chemical potentials, in eV from the pure elements'": {"Ru-rich": {"Ru": 0.0, "Ti": -1.7}, "Ti-rich": {"Ru": -1.7, "Ti": 0.0}}}, "values": {"migration barrier, eV": {"r²SCAN": 3.08, "PBEsol": 3.06, "RPBE": 2.84, "optB86b-vdW": 2.96}, "vacancy's formation energy, eV": {"against pure Ti": {"r²SCAN": 3.86, "PBEsol": 3.66, "RPBE": 3.38, "optB86b-vdW": 3.44}, "Ru-rich": {"r²SCAN": 2.16, "PBEsol": 2.15, "RPBE": 1.9, "optB86b-vdW": 1.91}, "Ti-rich": {"r²SCAN": 3.86, "PBEsol": 3.66, "RPBE": 3.38, "optB86b-vdW": 3.44}}, "activation energy with equilibrium vacancies, eV": {"Ru-rich": {"r²SCAN": 4.99, "PBEsol": 5.04, "RPBE": 4.57, "optB86b-vdW": 4.71}, "Ti-rich": {"r²SCAN": 6.69, "PBEsol": 6.55, "RPBE": 6.05, "optB86b-vdW": 6.24}}, "binding energy of the lowest pair, eV": {"r²SCAN": 0.25, "PBEsol": 0.17, "RPBE": 0.17, "optB86b-vdW": 0.16}, "activation energy at a fixed concentration of vacancies, eV": {"r²SCAN": 2.83, "PBEsol": 2.88, "RPBE": 2.67, "optB86b-vdW": 2.8}, "r²SCAN binding energy of a pair 5.31 Å apart, partly with the quicker settings, eV": 0.12, "the path's highest hop that moves the guest": {"in which": "the guest moves 2.85 Å", "its top over the lowest pair, eV": {"r²SCAN": 3.08, "PBEsol": 3.06, "RPBE": 2.84, "optB86b-vdW": 2.96}}, "directions": "That barrier is for travel in all three dimensions.", "agreement": "r²SCAN, PBEsol, RPBE and optB86b-vdW put the migration barrier from 2.84 to 3.08 eV, a spread of 8% of r²SCAN's value."}, "rates": {"about": "Each is log₁₀ of a rate in s⁻¹, as ν exp(−E/kT) with that functional's energy. ν is 4.4 THz, the frequency in a sine-shaped well of the limiting hop's r²SCAN height, length and mass. That leaves out the entropy and the number of equivalent hops, which can add two or more decades, and an error of 0.1 eV is 0.75 decades at 400 °C.", "one pair's passages over the highest saddle": {"100 °C": {"r²SCAN": -28.9, "PBEsol": -28.6, "RPBE": -25.7, "optB86b-vdW": -27.3}, "400 °C": {"r²SCAN": -10.4, "PBEsol": -10.2, "RPBE": -8.6, "optB86b-vdW": -9.5}, "800 °C": {"r²SCAN": -1.8, "PBEsol": -1.7, "RPBE": -0.7, "optB86b-vdW": -1.2}}}, "the lowest form, in r²SCAN": {"form": "The guest is on a site of Ti, 0.11 Å from its centre. Empty site: Ti (3.0 Å from the guest).", "guest's nearest atoms' distances, Å": {"Ru": [2.62, 2.62, 2.62, 2.62, 2.72, 2.72, 2.72, 2.72], "Ti": [3.08, 3.08, 3.08, 3.09, 3.17]}, "guest's Bader charge, e": 1.18, "guest's Bader volume, Å³": 13.0, "guest's moment, μB": 0.0, "relaxation volume, Å³": -3.6, "atoms around the guest (x y z from it, Å)": "Ru -1.55 -1.42 -1.55; Ru -1.56 -1.42 1.56; Ru 1.56 -1.42 1.55; Ru 1.56 -1.42 -1.56; Ru -1.53 1.64 1.53; Ru -1.53 1.64 -1.53; Ru 1.53 1.64 -1.53; Ru 1.53 1.64 1.53; Ti 0.00 0.09 -3.08; Ti 0.00 0.09 3.08; Ti -3.08 0.09 0.00; Ti 3.08 0.09 0.00; Ti 0.00 3.17 0.00"}, "the highest saddle, in r²SCAN": {"on a hop in which": "the guest moves 2.85 Å", "guest's nearest atoms' distances, Å": {"Ru": [2.41, 2.41, 2.41, 2.41]}, "guest's Bader charge, e": 1.16, "guest's Bader volume, Å³": 15.1, "guest's moment, μB": 0.0, "relaxation volume, Å³": 1.5, "atoms around the guest (x y z from it, Å)": "Ru -1.70 0.00 1.70; Ru -1.70 0.00 -1.70; Ru 1.71 0.00 -1.70; Ru 1.71 0.00 1.70; Ti -3.02 -1.54 0.00; Ti -3.02 1.54 0.00; Ti 0.00 1.54 -3.02; Ti 0.00 -1.54 -3.02; Ti 0.00 1.54 3.02; Ti 0.00 -1.54 3.02; Ti 3.03 1.54 0.00; Ti 3.03 -1.54 0.00"}, "path": {"about": "Energies here are r²SCAN's with the quicker settings, over form A, which is the lowest with the final ones. These hops can be repeated without end, and each round advances the guest by 2.17 Å along [0 1 -1] on average.", "forms": {"A": {"energy, eV": 0.0, "form": "The guest is on a site of Ti, 0.11 Å from its centre. Empty site: Ti (3.0 Å from the guest)."}, "B": {"energy, eV": 0.13, "form": "The guest is on a site of Ti, 0.02 Å from its centre. Empty site: Ti (4.3 Å from the guest)."}}, "hops": [{"from": "A", "to": "B", "in which": "an atom of Ti moves 2.88 Å", "top, eV": 2.69}, {"from": "B", "to": "A", "in which": "an atom of Ti moves 2.88 Å", "top, eV": 2.69}, {"from": "A", "to": "A", "in which": "the guest moves 2.85 Å", "top, eV": 3.07}]}, "run_times": ["r²SCAN relaxation of the perfect supercell, in our DFT code (108 atoms): 68 s on 16 vCPUs (AMD EPYC).", "r²SCAN single points at the full cutoff, on the fine mesh with a search for lower electronic states, and on the coarse mesh, in our DFT code, 2 runs (107 to 108 atoms): 961 to 984 s each on 16 vCPUs (AMD EPYC).", "single points in PBEsol, RPBE, optB86b-vdW, in our DFT code, 2 runs (107 to 108 atoms): 192 to 217 s each on 8 vCPUs (AMD EPYC).", "relaxations of a reference crystal or molecule in each functional, in our DFT code, 8 runs (1 to 2 atoms): 4 to 13 s each on 8 vCPUs (AMD EPYC).", "a search for forms and paths with the learned potential PET-OMat-S 1.0, which only proposes structures (107 atoms): 798 s on 8 vCPUs (AMD EPYC).", "a stretch of the search for the lowest path, which is many r²SCAN relaxations and elastic bands, in our DFT code (107 atoms): 280 s on one H100.", "r²SCAN single points at the full cutoff, on the fine mesh with a search for lower electronic states, and on the coarse mesh, in our DFT code, 3 runs (107 to 108 atoms): 40 to 53 s each on one H100.", "single points in PBEsol, RPBE, optB86b-vdW, in our DFT code, 2 runs (107 to 108 atoms): 11 to 18 s each on one H100.", "a search for single sites' forms with the learned potential PET-OMat-S 1.0, which only proposes structures, 2 runs (107 to 108 atoms): 48 to 243 s each on 4 vCPUs (AMD EPYC, Intel Xeon).", "r²SCAN relaxations of one site, in our DFT code, 2 runs (107 to 108 atoms): 157 to 294 s each on 8 vCPUs (AMD EPYC, AMD EPYC 9755)."]}